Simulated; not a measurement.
{"formula": "Tl2VI4Br2", "space_group": "C2/m", "property": "electric field gradients and quadrupole couplings", "method": {"name": "r²SCAN+U+rVV10 (U = 1 eV on V)", "program": "dft", "known_error": "In our tests on 74 crystals, none a known magnet or with a U, 83 quadrupole couplings lay typically 10% from the measured ones, but small ones can be far off, and in four salts with nearly degenerate d orbitals Fe's Mössbauer splittings were mostly 1.6 to 3 times too large."}, "notes": ["The gradients are for atoms at rest. Vzz is the tensor's principal value of largest size. A coupling is the size of eQVzz/h, for the isotope's tabulated quadrupole moment Q (Stone, IAEA, INDC(NDS)-0833, 2021).", "Spin–orbit coupling is left out, which can move the gradients at and beside Tl and I. In our tests it moved some heavy elements' by next to nothing, and Bi's in Bi₂Se₃ by over half.", "We haven't compared a gradient at Tl with measurement, so the known error doesn't cover it.", "The gradients are those of the magnetic state, whose order, uneven filling of the orbitals or slight distortion can give a site a gradient or an asymmetry that the structure's symmetry forbids. Where it makes a site's atoms differ, the largest is given. An NQR line leaves out the hyperfine field of that order, which would split it.", "The remaining notes are on the crystal's structure and ground state.", "In our tests on five chlorides and bromides, the gap in r²SCAN with a U was up to 1.5 eV too narrow.", "With spin–orbit coupling a gap in r²SCAN+U+rVV10 is usually too narrow, so it needn't be nearer the real one than the gap without.", "r²SCAN+U+rVV10 can choose the wrong magnetic order, or give one to a crystal that really has none."], "caution": "The crystal's structure or ground state is in some doubt; see the notes after the results.", "structure": {"cell": {"a": 12.334, "b": 7.919, "c": 6.246, "beta": 94.46}, "sites": [["Tl", "4i", 0.3538, 0, 0.754], ["V", "2a", 0, 0, 0], ["I", "8j", 0.1081, 0.2501, 0.7899], ["Br", "4i", 0.1408, 0, 0.2835]], "relaxed_in": "r²SCAN+U+rVV10 (U = 1 eV on V)", "starting_structure": "a calculated one from the Alexandria database"}, "values": {"sites": {"Tl": {"Vzz_1e21_V_per_m2": -2.26, "asymmetry": 0.38}, "V": {"Vzz_1e21_V_per_m2": 2.78, "asymmetry": 0.13, "isotope": "51V", "quadrupole_coupling_size_MHz": 3.5, "highest_NQR_line_MHz": 0.748}, "I": {"Vzz_1e21_V_per_m2": 29.9, "asymmetry": 0.14, "isotope": "127I", "quadrupole_coupling_size_MHz": 498, "highest_NQR_line_MHz": 149}, "Br": {"Vzz_1e21_V_per_m2": 16.5, "asymmetry": 0.03, "Vzz_axis": "towards a neighbouring V", "isotope": "79Br", "quadrupole_coupling_size_MHz": 123, "highest_NQR_line_MHz": 61.7}}}, "ground_state": {"method": "r²SCAN+U+rVV10", "program": "dft", "energy_above_hull_meV_per_atom": 98, "magnetic_order": "ferromagnetic", "kind_of_order_is_decided_in_this_method": false}, "notes_on_the_results": {"notes": ["By Löwdin's projections, Br's p orbital along the axis of Vzz holds 1.67 electrons, and the two across it 1.81 each on average. These counts move charge from anions to cations, so they compare only between sites with like neighbours, and to about 0.03 electron. In our tests an imbalance of under 0.2 electron followed the gradient poorly.", "The remaining notes are on the crystal's structure and ground state.", "The crystal's strongest bonds, judged by their lengths, formed layers before its relaxation, and now form a three-dimensional network.", "The magnetic order is undecided, since the lowest states are too close to rank with confidence.", "The electrons with a U may settle in several states, and this is the lowest that a search found in this cell."]}, "run_times": {"this_property": ["r²SCAN+U+rVV10 single point with electric field gradients (9 atoms, 192 k-points, spin-polarised): 48 s on 16 vCPUs (Intel Xeon).", "r²SCAN+U+rVV10 single point (9 atoms, 192 k-points, spin-polarised): 59 s on 16 vCPUs (Intel Xeon).", "Together these used 29 vCPU-minutes."]}}